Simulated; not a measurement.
{"formula": "W3TeO12", "space_group": "P1", "property": "effective masses", "method": {"name": "r²SCAN without spin–orbit coupling or phonons, as the bare bands' conductivity masses, averaged over each edge's carriers at 300 K", "program": "The DFT code and BoltzTraP2 26.3.1", "known_error": "We have no test on bands as narrow as its holes', whose masses depend strongly on the functional, and whose real carriers often hop as small polarons, while in our tests the electrons' masses of 12 semiconductors were 8% off HSE06's."}, "notes": ["A carrier's mass is the harmonic mean over directions.", "The distance to the next band is the least at one k-point, among the states within 0.1 eV of the edge.", "The calculated cell is nearly 2 copies of a smaller one. That folds the bands, so the next band can be the same one, brought from another wavevector.", "The remaining notes are on the crystal's structure and ground state.", "The gap in r²SCAN is typically 20 to 30% too narrow, by our tests."], "values": {"electron_mass_mₑ": 0.65, "electron_masses_by_direction_mₑ": {"at 10° from a": 0.52, "at 10° from the normal to the ac plane": 0.58, "at 11° from c": 1.1}, "electron_density_of_states_mass_mₑ": 0.67, "effective_density_of_conduction_states_at_300_K_per_cm3": 1.4e+19, "distance_to_the_next_conduction_band_eV": 0.6, "hole_mass_mₑ": 3.3, "hole_masses_by_direction_mₑ": {"at 13° from [110]": 2.1, "at 15° from [1−10]": 2.5, "at 2° from the normal to the ab plane": 33}, "hole_density_of_states_mass_mₑ": 4.8, "effective_density_of_valence_states_at_300_K_per_cm3": 2.6e+20, "distance_to_the_next_valence_band_eV": 0.05}, "structure": {"cell": {"a": 5.147, "b": 5.312, "c": 7.391, "alpha": 87.63, "beta": 89.99, "gamma": 89.99}, "sites": [["W", "1a", 0, 0, 0], ["W", "1a", 0.0048, 0.0465, 0.4999], ["W", "1a", 0.4928, 0.5005, 0.0239], ["Te", "1a", 0.4984, 0.5456, 0.5237], ["O", "1a", 0.0888, 0.0458, 0.2665], ["O", "1a", 0.2, 0.3328, 0.9785], ["O", "1a", 0.207, 0.7552, 0.5687], ["O", "1a", 0.2891, 0.2526, 0.5677], ["O", "1a", 0.2993, 0.8332, 0.9754], ["O", "1a", 0.4083, 0.5448, 0.2713], ["O", "1a", 0.5927, 0.5396, 0.7735], ["O", "1a", 0.7047, 0.2388, 0.066], ["O", "1a", 0.7095, 0.8349, 0.4736], ["O", "1a", 0.7893, 0.3345, 0.4745], ["O", "1a", 0.7969, 0.7386, 0.0647], ["O", "1a", 0.9082, 0.0383, 0.768]], "relaxed_in": "r²SCAN", "starting_structure": "a calculated one from the Materials Project"}, "ground_state": {"method": "r²SCAN", "program": "dft", "energy_above_hull_meV_per_atom": 15, "magnetic_order": "none"}, "run_times": {"this_property": ["r²SCAN single point with band energies, 5 runs (16 atoms, 54 k-points): from 18 s (bands at 132 k-points) to 23 s (bands at 320 k-points) on 16 vCPUs (AMD EPYC), summing to 98 s.", "r²SCAN single point with band energies (16 atoms, 54 k-points, bands at 1 k-point): 10 s on 4 vCPUs (AMD EPYC).", "BoltzTraP2, band interpolation and Boltzmann transport (16 atoms, 5 bands, 658 irreducible k-points): 11 s on 4 vCPUs (AMD EPYC).", "Together these used 28 vCPU-minutes."]}}